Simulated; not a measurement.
{"formula": "Zr2TiNi2Pd2As4", "space_group": "Pm", "property": "Bader charges", "method": {"name": "r²SCAN, with Bader's analysis of the density", "program": "our DFT code", "known_error": "In our tests on over 100 crystals, our DFT code's and VASP's mean charges of an element differed by 0.01 e in the median, and by about 0.3 e at most, in perchlorates, where our DFT code's match a calculation with all the electrons."}, "notes": ["Sites are numbered by element in the order of the structure's list, and are given only where an element's atoms differ by 0.05 e or more.", "A Bader charge is not an oxidation state: in a salt it's usually smaller, and in an alloy it also counts how the atoms share the space.", "Our own script averages the atoms' charges, and gives any maximum of the density on a bond between two like atoms of a non-metal or metalloid to those atoms.", "Electrons between the atoms, as in an electride, count as an atom's unless the density has a maximum there."], "values": {"mean_charges_e": {"Zr": 1.63, "Ti": 1.45, "Ni": -0.14, "Pd": -0.47, "As": -0.87}, "charges_of_unlike_sites_e": {"Zr1": 1.6, "Zr2": 1.67, "Ni1": -0.12, "Ni2": -0.17, "Pd1": -0.41, "Pd2": -0.54, "As1": -0.62, "As2": -0.85, "As3": -1.1, "As4": -0.92}, "mean_basin_volumes_Å3": {"Zr": 13.8, "Ti": 10.4, "Ni": 13.2, "Pd": 17.7, "As": 20.5}}, "structure": {"cell": {"a": 6.4, "b": 3.799, "c": 7.487, "beta": 91.45}, "sites": [["Zr", "1a", 0, 0, 0], ["Zr", "1b", 0.0709, 0.5, 0.3714], ["Ti", "1a", 0.5012, 0, 0.8686], ["Ni", "1a", 0.3943, 0, 0.2426], ["Ni", "1b", 0.6772, 0.5, 0.127], ["Pd", "1a", 0.8971, 0, 0.6198], ["Pd", "1b", 0.1862, 0.5, 0.7459], ["As", "1a", 0.3305, 0, 0.5537], ["As", "1a", 0.7625, 0, 0.3013], ["As", "1b", 0.3089, 0.5, 0.0691], ["As", "1b", 0.7603, 0.5, 0.815]], "relaxed_in": "r²SCAN", "starting_structure": "a calculated one from the Open Quantum Materials Database"}, "ground_state": {"method": "r²SCAN", "program": "our DFT code", "energy_above_hull_meV_per_atom": 25, "magnetic_order": "none"}, "run_times": {"this_property": ["Our DFT code, r²SCAN single point with Bader charges (11 atoms, 480 k-points): 36 s on 16 vCPUs (AMD EPYC)."]}}